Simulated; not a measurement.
{"formula": "CuNiSe2", "space_group": "P-1", "property": "electric field gradients and quadrupole couplings", "method": {"name": "r²SCAN", "program": "our DFT code", "known_error": "In our tests on 74 crystals, 83 quadrupole couplings of various elements lay typically 10% from the measured ones, and within 25% four times in five, though small ones can be far off."}, "notes": ["The gradients are for atoms at rest. Vzz is the tensor's principal value of largest size. A coupling is the size of eQVzz/h, for the isotope's tabulated quadrupole moment Q (Stone, IAEA, INDC(NDS)-0833, 2021). A site's number counts its element's sites in the structure's order.", "The gradient at Ni is less sure than the known error says. In our repeats of gradients over 0.3 × 10²¹ V/m² that passed our other checks, our DFT code's and VASP's sizes differed by over a quarter at 17 of 48 sites of Ni and 12 of 44 of Ir, against 4% of all others."], "caution": "Some of these results are doubtful; see the notes after them.", "values": {"sites": {"Cu": {"Vzz_1e21_V_per_m2": -2.02, "asymmetry": 0.17, "Vzz_axis": "towards a neighbouring Se", "isotope": "63Cu", "quadrupole_coupling_size_MHz": 10.7, "highest_NQR_line_MHz": 5.39}, "Ni": {"Vzz_1e21_V_per_m2": -5.63, "asymmetry": 0.51, "isotope": "61Ni", "quadrupole_coupling_size_MHz": 22.1, "highest_NQR_line_MHz": 11.5}, "Se1": {"Vzz_1e21_V_per_m2": -9.52, "asymmetry": 0.73}, "Se2": {"Vzz_1e21_V_per_m2": 7.04, "asymmetry": 0.52}}}, "structure": {"cell": {"a": 4.062, "b": 5.722, "c": 5.96, "alpha": 88.43, "beta": 87.76, "gamma": 73.98}, "sites": [["Cu", "2i", 0.1701, 0.452, 0.2971], ["Ni", "2i", 0.1746, 0.9483, 0.211], ["Se", "2i", 0.2571, 0.7599, 0.5707], ["Se", "2i", 0.2566, 0.2335, 0.9298]], "relaxed_in": "r²SCAN", "starting_structure": "a calculated one from the Alexandria database"}, "ground_state": {"method": "r²SCAN", "program": "our DFT code", "energy_above_hull_meV_per_atom": 81, "magnetic_order": "none"}, "notes_on_the_results": {"notes": ["By Löwdin's projections, Cu's d orbitals hold 9.71 electrons, and dxy + dx²−y² − (dxz + dyz)/2 − dz² is −0.07, with z along the axis of Vzz. These counts move charge from anions to cations, so they compare only between sites with like neighbours, and to about 0.03 electron. A positive imbalance makes Vzz more positive, but uneven p orbitals, which aren't counted, often outweigh it.", "At Ni, Se1 and Se2, a coarser mesh of k-points may change the gradient by up to a quarter, or by 0.04 × 10²¹ V/m² where it is small.", "The remaining notes are on the crystal's structure and ground state.", "Another structure of this formula, one from Alexandria in space group P-1 too but with its atoms arranged differently, lies 47 meV per atom below the crystal."]}, "run_times": {"this_property": ["Our DFT code, r²SCAN single point with electric field gradients, 2 runs (8 atoms): 58 s (1,408 k-points) and 2.5 min (3,080 k-points) on 16 vCPUs (Intel Xeon).", "Our DFT code, r²SCAN single point (8 atoms, 672 k-points): 43 s on 16 vCPUs (AMD EPYC).", "Together these used 67 vCPU-minutes."]}}